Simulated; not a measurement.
{"series": "V adatoms on faces of Ir", "what_changes": "the face", "about": "These values are gathered from the members' own records, and the series may have further members that aren't given here. A pair of members is compared in the methods that have both. The methods disagree on it if two put it in opposite orders, each by more than any stated margin, and it's otherwise too close to tell if one is within that margin. Signs are counted likewise. A percentage is null where the mean size is within the margin. Agreement between methods doesn't show that they're right.", "quantities": [{"quantity": "barrier for hopping, in the easiest direction, in eV", "methods_and_checks": ["Plane-wave PAW in the DFT code. Sites and paths were searched on a learned potential that was corrected to each member's first method, and were converged in every semilocal one, while any hybrid's values are single points. A barrier for hopping is the highest saddle on the lowest route that was found from the adatom's lowest site to a copy of it, less that site's energy. On flat faces, mostly of metals, r²SCAN+rVV10's barriers have a median error of 26% against 87 measurements, which misses our mark of 20%."], "members": [{"member": "Ir(100)", "r²SCAN+rVV10": 1.068, "PBEsol": 1.088, "RPBE": 1.005}, {"member": "Ir(110)", "note": "Its own record lists a doubt.", "PBEsol": 0.505, "r²SCAN+rVV10": 0.377, "RPBE": 0.465}, {"member": "Ir(111)", "r²SCAN+rVV10": 0.511, "PBEsol": 0.526, "RPBE": 0.491}], "agreement": {"margin": 0.02, "all methods": {"on_each_member's_sign": {"agree": 3, "disagree": 0}, "on_each_pair's_order": {"agree": 3, "disagree": 0}}, "PBEsol against r²SCAN+rVV10": {"on_each_member's_sign": {"agree": 3, "disagree": 0}, "on_each_pair's_order": {"agree": 3, "disagree": 0}, "mean_difference": 0.0543, "mean_absolute_difference_as_percent_of_the_mean_size": 8.3, "mean_absolute_difference_in_changes_between_members_as_percent_of_their_mean_size": 16.4}, "RPBE against r²SCAN+rVV10": {"on_each_member's_sign": {"agree": 3, "disagree": 0}, "on_each_pair's_order": {"agree": 3, "disagree": 0}, "mean_difference": 0.00167, "mean_absolute_difference_as_percent_of_the_mean_size": 8.7, "mean_absolute_difference_in_changes_between_members_as_percent_of_their_mean_size": 21.9}}}, {"quantity": "barrier for exchange with a surface atom, in eV", "methods_and_checks": ["Plane-wave PAW in the DFT code. Sites and paths were searched on a learned potential that was corrected to each member's first method, and were converged in every semilocal one, while any hybrid's values are single points. In an exchange the adatom takes a surface atom's place, and that atom becomes the adatom. On flat faces, mostly of metals, r²SCAN+rVV10's barriers have a median error of 26% against 87 measurements, which misses our mark of 20%."], "members": [{"member": "Ir(100)", "r²SCAN+rVV10": 1.239, "PBEsol": 1.356, "RPBE": 1.07}, {"member": "Ir(110)", "note": "Its own record lists a doubt.", "PBEsol": 0.852, "r²SCAN+rVV10": 0.785, "RPBE": 0.676}], "agreement": {"margin": 0.02, "all methods": {"on_each_member's_sign": {"agree": 2, "disagree": 0}, "on_each_pair's_order": {"agree": 1, "disagree": 0}}, "PBEsol against r²SCAN+rVV10": {"on_each_member's_sign": {"agree": 2, "disagree": 0}, "on_each_pair's_order": {"agree": 1, "disagree": 0}, "mean_difference": 0.092, "mean_absolute_difference_as_percent_of_the_mean_size": 9.1, "mean_absolute_difference_in_changes_between_members_as_percent_of_their_mean_size": 11.0}, "RPBE against r²SCAN+rVV10": {"on_each_member's_sign": {"agree": 2, "disagree": 0}, "on_each_pair's_order": {"agree": 1, "disagree": 0}, "mean_difference": -0.139, "mean_absolute_difference_as_percent_of_the_mean_size": 13.7, "mean_absolute_difference_in_changes_between_members_as_percent_of_their_mean_size": 13.2}}}, {"quantity": "adsorption energy, in eV", "methods_and_checks": ["Plane-wave PAW in the DFT code. Sites and paths were searched on a learned potential that was corrected to each member's first method, and were converged in every semilocal one, while any hybrid's values are single points. An adsorption energy is from the clean slab and the free atom, and is negative where the atom binds. Against 26 measured adsorption energies of metal atoms, nearly all on metals, r²SCAN+rVV10's median error is 26% (0.53 eV; always guessing the measured median gives 15%), and it binds too strongly in 21. That misses our mark of 10%."], "members": [{"member": "Ir(100)", "r²SCAN+rVV10": -6.104, "PBEsol": -6.924, "RPBE": -5.779}, {"member": "Ir(110)", "note": "Its own record lists a doubt.", "PBEsol": -6.754, "r²SCAN+rVV10": -5.853, "RPBE": -5.55}, {"member": "Ir(111)", "r²SCAN+rVV10": -5.192, "PBEsol": -6.076, "RPBE": -5.011}], "agreement": {"margin": 0.02, "all methods": {"on_each_member's_sign": {"agree": 3, "disagree": 0}, "on_each_pair's_order": {"agree": 3, "disagree": 0}}, "PBEsol against r²SCAN+rVV10": {"on_each_member's_sign": {"agree": 3, "disagree": 0}, "on_each_pair's_order": {"agree": 3, "disagree": 0}, "mean_difference": -0.868, "mean_absolute_difference_as_percent_of_the_mean_size": 15.2, "mean_absolute_difference_in_changes_between_members_as_percent_of_their_mean_size": 8.9}, "RPBE against r²SCAN+rVV10": {"on_each_member's_sign": {"agree": 3, "disagree": 0}, "on_each_pair's_order": {"agree": 3, "disagree": 0}, "mean_difference": 0.27, "mean_absolute_difference_as_percent_of_the_mean_size": 4.7, "mean_absolute_difference_in_changes_between_members_as_percent_of_their_mean_size": 15.8}}}]}